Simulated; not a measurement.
{"formula": "RhSb", "space_group": "Pnma", "property": "plasma frequency and Fermi velocity", "method": {"name": "r²SCAN", "program": "The DFT code and BoltzTraP2 26.3.1", "known_error": "In our tests on 28 metals, its plasma frequencies missed the measured ones by 13% in the median and were mostly too high, most of all in the magnets Fe and FeSn, at 1.7 and 2.6 times the measured."}, "notes": ["BoltzTraP2 interpolated the bands from 594 irreducible k-points. The sums over the Fermi surface are at 300 K, without spin–orbit coupling. The plasma frequency is Drude's, unscreened. All electrons are taken to have one mean free path λ, which isn't calculated. Correlations that make electrons heavier are left out."], "values": {"plasma_frequency_eV": 3.55, "rms_fermi_velocity_1e5_m_per_s": 4.94, "resistivity_times_mean_free_path_1e-16_ohm_m2": 21.1, "lowest_plasma_frequency_eV": 3.37, "highest_plasma_frequency_eV": 3.84, "resistivity_times_mean_free_path_along_best_axis_1e-16_ohm_m2": 18.9, "resistivity_times_mean_free_path_along_worst_axis_1e-16_ohm_m2": 22.7}, "structure": {"cell": {"a": 6.005, "b": 3.876, "c": 6.403}, "sites": [["Rh", "4c", 0.0051, 0.25, 0.1961], ["Sb", "4c", 0.1978, 0.25, 0.5901]], "relaxed_in": "r²SCAN", "starting_structure": "a measured one from the Crystallography Open Database"}, "ground_state": {"method": "r²SCAN", "program": "dft", "energy_above_hull_meV_per_atom": 0, "magnetic_order": "none"}, "notes_on_the_results": {"notes": ["The plasma frequency is 3.84 eV along b, 3.43 along c and 3.37 along a, with a root mean square of 3.55.", "The resistivity times λ is 18.9 × 10⁻¹⁶ Ω m² along b, 22.1 along c and 22.7 along a, with a harmonic mean of 21.1."]}, "run_times": {"this_property": ["r²SCAN single point with band energies (8 atoms, 320 k-points, bands at 100 k-points): 17 s on 4 vCPUs (AMD EPYC).", "r²SCAN single point with band energies, 4 runs (8 atoms, 320 k-points): from 9 s (bands at 320 k-points) to 19 s (bands at 594 k-points) on 16 vCPUs, summing to 60 s.", "BoltzTraP2, band interpolation and Boltzmann transport, 3 runs (8 atoms): from 4 s (4 bands, 100 irreducible k-points) to 7 s (4 bands, 594 irreducible k-points) on 4 vCPUs (AMD EPYC), summing to 17 s.", "Together these used 18 vCPU-minutes."]}}